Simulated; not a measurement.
{"formula": "Sr3GaAlSn2", "space_group": "Imm2", "property": "surface energy and work function", "of": {"face": "(1 0 1)", "terminations": ["Ga, with Al at 0.54 Å beneath it as cut", "Sr, with Sn at 0.78 Å, Sr at 1.40 Å, Sn at 2.01 Å, Sr at 2.78 Å and Al at 3.31 Å beneath it as cut"]}, "method": {"name": "r²SCAN on a slab", "program": "dft", "known_error": "In our r²SCAN tests, work functions were 0.2 eV too low on average and up to 0.7 (37 faces of 16 crystals), and five elements' mean surface energies within 21% of measurement; compounds' are untested."}, "notes": ["The surface stress is rough: in our test on one face of a metal, it went from 0.8 to 1.9 N/m with the mesh and the thickness.", "The cut breaks 7.9 Sr–Ga (3.41 to 3.55 Å), 7.9 Sr–Sn (3.43 to 3.45 Å), 7.9 Sr–Sr (4.19 to 4.30 Å), 4.0 Sr–Al (3.57 Å), 2.0 Al–Sn (2.72 Å) and 2.0 Ga–Sn (2.72 Å) bonds per nm², for the two new faces together.", "The slab's two sides differ, so its energy and stress are their means, and any pair of numbers is in the order of the terminations.", "The slab is bare and stoichiometric. A learned potential (PET-OMat) chose its cut and starting positions, from which r²SCAN relaxed it, with its middle held. A reconstruction may have been missed, and no other thickness was tried.", "The values leave out spin–orbit coupling."], "values": {"mean_surface_energy_J_per_m2": 0.84, "work_function_eV": [3.72, 2.64], "mean_tensile_surface_stress_averaged_over_directions_N_per_m": 0.7, "outer_atoms_move_out_from_slab_middle_A": [{"Ga": -0.56}, {"Sr": -0.28}]}, "structure": {"cell": {"a": 4.476, "b": 4.962, "c": 19.791}, "sites": [["Sr", "2a", 0, 0, 0], ["Sr", "2a", 0, 0, 0.3631], ["Sr", "2b", 0, 0.5, 0.6787], ["Ga", "2b", 0, 0.5, 0.1184], ["Al", "2b", 0, 0.5, 0.2425], ["Sn", "2a", 0, 0, 0.5401], ["Sn", "2a", 0, 0, 0.8207]], "relaxed_in": "r²SCAN", "starting_structure": "a calculated one from the Open Quantum Materials Database", "slab": {"atoms": 28, "thickness_A": 17.5, "surface_cell": {"a": 4.96, "b": 10.44, "gamma": 103.7}}}, "ground_state": {"method": "r²SCAN", "program": "dft", "energy_above_hull_meV_per_atom": 0, "magnetic_order": "none"}, "notes_on_the_results": {"notes": ["Another cut of this face gives 0.83 J/m², as the mean of its two sides."]}, "run_times": {"this_property": ["The learned potential PET-OMat, first guess at the structure, which DFT may not use (7 atoms): 17 s on 4 vCPUs (AMD EPYC).", "The learned potential PET-OMat, screening and relaxations of candidate slabs, 3 runs (at most 112 atoms): from 34 s (1 face) to 2.1 min (13 faces) on 16 vCPUs, summing to 3.9 min.", "r²SCAN relaxation in a fixed cell, 5 runs (cell with vacuum): from 15 s (14 atoms, 72 k-points, 4 steps) to 3.3 min (28 atoms, 32 k-points, 6 steps) on 16 vCPUs, summing to 7.4 min.", "r²SCAN single point, 8 runs: from 16 s (14 atoms, 143 k-points, cell with vacuum) to 1.9 min (21 atoms, 78 k-points, cell with vacuum) on 16 vCPUs, summing to 9.5 min.", "Together these used 5.6 vCPU-hours.", "These runs were for 5 cuts of its faces together."]}}